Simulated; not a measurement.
{"formula": "CrRhSnO6", "space_group": "P4_2nm", "property": "magnetic moments under pressure", "method": {"name": "r²SCAN+U (U = 1 eV on Cr), from cells of slightly less and more volume with the shape and atoms relaxed, at 0 K", "program": "dft", "known_error": "In our tests of r²SCAN on three strongly magnetic metals, the net moment's fall with pressure was within 12% of the measured one in two of them, but three times too small in YFe₂, and in 29 crystals whose d ln m/d ln V was 1 or more, another meta-GGA found no magnetic order in half, and typically differed by a factor of two in the rest."}, "notes": ["The values leave out spin–orbit coupling.", "The remaining notes are on the crystal's structure and ground state.", "The magnetic orders were compared without spin–orbit coupling, which is strong on Rh, and can change which is lowest.", "r²SCAN+U can choose the wrong magnetic order, or give one to a crystal that really has none."], "caution": "The crystal's structure or ground state is in some doubt; see the notes after the results.", "structure": {"cell": {"a": 4.561, "c": 9.278}, "sites": [["Cr", "2a", 0, 0, 0], ["Rh", "2a", 0, 0, 0.335], ["Sn", "2a", 0, 0, 0.6681], ["O", "4c", 0.1853, 0.1853, 0.1645], ["O", "4c", 0.2015, 0.2015, 0.4964], ["O", "4c", 0.1981, 0.1981, 0.8411]], "relaxed_in": "r²SCAN+U (U = 1 eV on Cr)", "starting_structure": "a calculated one from the Alexandria database"}, "values": {"log_moment_slope_with_log_volume": 1.26, "hydrostatic_bulk_modulus_GPa": 222}, "ground_state": {"method": "r²SCAN+U", "program": "dft", "energy_above_hull_meV_per_atom": 67, "magnetic_order": "ferrimagnetic"}, "notes_on_the_results": {"notes": ["With 2% less and more volume (steps of 0.02 in ln V), and the shape and atoms relaxed, in the same magnetic order, the pressure changes by +4.67 and −4.21 GPa, which is a bulk modulus of 222 GPa. Each 1% of volume changes a by 0.40% and c by 0.21%.", "The integral of the spin density's size, which is 0.46 μB per atom, changes by −2.49% when squeezed and by +2.55% when stretched, so d ln m/d ln V is 1.26. The net moment doesn't change.", "The remaining notes are on the crystal's structure and ground state.", "The crystal comes out as a metal with its U, which suits insulators: a U favours moments, and an order of charges or orbitals that would open a gap can be missed."]}, "run_times": {"this_property": ["r²SCAN+U relaxation in a fixed cell, 5 runs (18 atoms, 486 k-points, spin-polarised): from 45 s (2 steps) to 67 s (4 steps) on 16 vCPUs (AMD EPYC), summing to 4.7 min."]}}